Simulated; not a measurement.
{"formula": "Zr2TiZn2", "space_group": "Cmmm", "property": "Bader charges", "method": {"name": "r²SCAN, with Bader's analysis of the density", "program": "our DFT code", "known_error": "In our tests on over 100 crystals, our DFT code's and VASP's mean charges of an element differed by 0.01 e in the median, and by about 0.3 e at most, in perchlorates, where our DFT code's match a calculation with all the electrons."}, "notes": ["A Bader charge is not an oxidation state: in a salt it's usually smaller, and in an alloy it also counts how the atoms share the space.", "Our own script averages the atoms' charges, and gives any maximum of the density on a bond between two like atoms of a non-metal or metalloid to those atoms.", "Electrons between the atoms, as in an electride, count as an atom's unless the density has a maximum there.", "The remaining notes are on the crystal's structure and ground state.", "r²SCAN can give a metal moments that are too large, or that the real one lacks, and can choose the wrong order."], "structure": {"cell": {"a": 4.123, "b": 13.994, "c": 3.261}, "sites": [["Zr", "4i", 0, 0.1174, 0], ["Ti", "2c", 0.5, 0, 0.5], ["Zn", "4j", 0, 0.2998, 0.5]], "relaxed_in": "r²SCAN", "starting_structure": "a calculated one from the Alexandria database"}, "values": {"mean_charges_e": {"Zr": 0.81, "Ti": 0.41, "Zn": -1.01}, "mean_basin_volumes_Å3": {"Zr": 19.1, "Ti": 16.9, "Zn": 19.4}}, "ground_state": {"method": "r²SCAN", "program": "our DFT code", "energy_above_hull_meV_per_atom": 80, "magnetic_order": "antiferromagnetic"}, "run_times": {"this_property": ["Our DFT code, r²SCAN single point with Bader charges (10 atoms, 480 k-points, spin-polarised): 72 s on 16 vCPUs (Intel Xeon)."]}}